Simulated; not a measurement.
{"formula": "Rb3Ce2ZrS6", "space_group": "C2/m", "property": "band gap", "method": {"name": "HSE06, without phonons or spin–orbit coupling", "program": "dft", "known_error": "We have no test on such magnets, and in our tests on 44 magnetic insulators of 3d metals HSE06 missed the measured gap by 0.7 eV on average."}, "notes": ["The least direct gap is taken within one spin.", "HSE06's band edges were sought on its k-mesh, at points where the ground state's bands lie at or near their edges, and where its own levels pointed to a narrower gap. So a place that symmetry doesn't fix is usually taken from those bands, and is only rough.", "Coordinates of k are in the reciprocal axes of the conventional cell.", "The remaining notes are on the crystal's structure and ground state.", "r²SCAN leaves the 4f electron of trivalent Ce at the Fermi level, which can make an insulator a metal. A partly filled 4f shell has several states in r²SCAN, and a calculation can end in one that is up to 0.1 eV per atom above the lowest.", "r²SCAN+rVV10 can give a metal moments that are too large, or that the real one lacks, and can choose the wrong order."], "caution": "The crystal's structure or ground state is in some doubt; see the notes after the results.", "values": {"band_gap_eV": 0.4, "gap_type": "indirect", "valence_top_at": "zone-boundary point k = (0, 0, 0.5)", "conduction_bottom_at": "near k = (0.57, 0, −0.44)", "least_direct_gap_eV": 0.7, "least_direct_gap_at": "near k = (0.53, 0, −0.44)"}, "structure": {"cell": {"a": 7.091, "b": 12.287, "c": 7.967, "beta": 107.32}, "sites": [["Rb", "2a", 0, 0, 0], ["Rb", "4g", 0, 0.3305, 0], ["Ce", "4h", 0, 0.1663, 0.5], ["Zr", "2d", 0, 0.5, 0.5], ["S", "4i", 0.2544, 0, 0.6965], ["S", "8j", 0.2208, 0.3443, 0.6953]], "relaxed_in": "r²SCAN+rVV10", "starting_structure": "a calculated one from the Alexandria database"}, "ground_state": {"method": "r²SCAN+rVV10", "program": "dft", "energy_above_hull_meV_per_atom": 47, "band_gap_eV": 0.0, "magnetic_order": "ferromagnetic", "kind_of_order_is_decided_in_this_method": false}, "notes_on_the_results": {"notes": ["Both edges belong to the majority spin.", "The remaining notes are on the crystal's structure and ground state.", "The magnetic order is undecided, since an order that lay near or below parallel spins in rougher runs has no final run on this structure."]}, "run_times": {"this_property": ["HSE06 single point with band energies, 5 runs (12 atoms, 48 k-points, spin-polarised): from 7.9 min (bands at 8 k-points) to 45 min (bands at 17 k-points) on 32 vCPUs (Intel Xeon), summing to 2.8 h.", "PBEsol+U single point, 2 runs (12 atoms, 8 k-points, spin-polarised): 29 s to 4.7 min each on 4 vCPUs (Intel Xeon).", "PBEsol+U search for the lowest filling of the orbitals (12 atoms, 8 k-points, spin-polarised, light settings): 55 s on 4 vCPUs (Intel Xeon).", "Together these used 90 vCPU-hours."]}}